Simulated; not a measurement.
{"formula": "C11H19Cl2NO3RuS2", "space_group": "P-1", "property": "refractive index and optical absorption", "method": {"name": "r²SCAN+rVV10 by independent particles, moved to HSE06's gap, without excitons, local fields, phonons or spin–orbit coupling", "program": "dft", "known_error": "In our tests on three crystals of molecules or rare-gas atoms the refractive index was 6 to 9% too high, partly because their relaxed cells are denser than the measured ones."}, "notes": ["The onsets rest on HSE06's gap, which is too narrow in such crystals, and leave out excitons, which lower a real edge and so take back much of that error, or reverse it. In our two tests, that gap lay 0.3 and 0.4 eV above the measured edge of absorption.", "Coordinates of k are in the reciprocal axes of the conventional cell."], "caution": "The crystal's structure or ground state is in some doubt; see the notes after the results.", "structure": {"cell": {"a": 8, "b": 8.135, "c": 14.222, "alpha": 84.23, "beta": 80.31, "gamma": 64.07}, "sites": [["N", "2i", 0.1237, 0.1786, 0.1069], ["H", "2i", 0.0677, 0.3054, 0.6202], ["H", "2i", 0.0806, 0.1342, 0.8438], ["H", "2i", 0.0821, 0.6694, 0.5402], ["H", "2i", 0.1015, 0.5716, 0.8942], ["H", "2i", 0.1234, 0.6252, 0.2837], ["H", "2i", 0.1386, 0.5865, 0.0645], ["H", "2i", 0.1485, 0.496, 0.3942], ["H", "2i", 0.1825, 0.9171, 0.4652], ["H", "2i", 0.2526, 0.6605, 0.6101], ["H", "2i", 0.2696, 0.4526, 0.5652], ["H", "2i", 0.3274, 0.8826, 0.9261], ["H", "2i", 0.3569, 0.048, 0.5966], ["H", "2i", 0.359, 0.789, 0.3722], ["H", "2i", 0.3828, 0.0944, 0.7128], ["H", "2i", 0.4266, 0.8311, 0.4791], ["H", "2i", 0.3923, 0.3693, 0.8737], ["H", "2i", 0.3992, 0.8748, 0.6909], ["H", "2i", 0.4171, 0.2893, 0.9961], ["H", "2i", 0.4286, 0.6266, 0.069], ["Ru", "2i", 0.1876, 0.1749, 0.2458], ["C", "2i", 0.0104, 0.6891, 0.937], ["C", "2i", 0.0298, 0.7, 0.0314], ["C", "2i", 0.0513, 0.5795, 0.3448], ["C", "2i", 0.0923, 0.1462, 0.9174], ["C", "2i", 0.1763, 0.5886, 0.5915], ["C", "2i", 0.2289, 0.0055, 0.9633], ["C", "2i", 0.2412, 0.0254, 0.0575], ["C", "2i", 0.324, 0.8836, 0.4291], ["C", "2i", 0.3815, 0.8867, 0.1115], ["C", "2i", 0.4257, 0.9903, 0.6598], ["C", "2i", 0.49, 0.2971, 0.9246], ["O", "2i", 0.173, 0.4402, 0.7642], ["O", "2i", 0.2801, 0.215, 0.4585], ["O", "2i", 0.3886, 0.9273, 0.1925], ["S", "2i", 0.038, 0.5599, 0.6991], ["S", "2i", 0.3279, 0.0923, 0.3773], ["Cl", "2i", 0.0095, 0.9772, 0.7017], ["Cl", "2i", 0.378, 0.332, 0.1778]], "relaxed_in": "r²SCAN+rVV10", "starting_structure": "a measured one from the Crystallography Open Database"}, "values": {"refractive_index_at_long_wavelengths": 1.82, "electronic_permittivity": 3.33, "refractive_index_at_589_nm": 1.98, "refractive_index_at_589_nm_by_polarisation": {"at 31° from a": 1.72, "at 56° from b": 1.91, "at 20° from c": 2.27}, "birefringence_at_long_wavelengths": 0.267, "birefringence_at_589_nm": 0.555, "abbe_number": null, "onset_of_direct_absorption_at_1_per_μm_eV": 2.27, "onset_above_band_gap_eV": 0.08, "onset_of_direct_absorption_at_10_per_μm_eV": 2.39, "direct_absorption_at_589_nm_per_μm": 0, "efficiency_of_an_ideal_solar_cell_0.5_μm_thick_by_direct_absorption_percent": 9.5}, "ground_state": {"method": "r²SCAN+rVV10", "program": "dft", "energy_above_hull_meV_per_atom": 217, "magnetic_order": "none"}, "notes_on_the_results": {"notes": ["Every transition is moved up by 0.95 eV, which makes the least direct gap 2.24 eV, as in HSE06. The band gap in HSE06 is 2.19 eV, and without phonons nothing is absorbed between the two.", "The transition across r²SCAN+rVV10's least direct gap, at the zone-boundary point k = (0.5, 0.5, 0), is forbidden or nearly so: its Kane energy 2|p|²/m is under 0.01 eV. No transition at that point up to 3.0 eV higher has a mean Kane energy of 1 eV.", "Some polarisation reaches 1 per μm at 2.25 eV, and each has done so by 3.67 eV. But they don't all reach it at once until 3.83 eV.", "Up to 9 eV, the mean ε₂, smoothed by 0.1 eV, has 6 peaks, of which the lowest in energy and the most prominent are 1.8 at 2.5 eV, 1.6 at 4.6 eV, 4.2 at 6.4 eV and 1.9 at 8.4 eV.", "The mean index doesn't rise from 656 nm to 486, where it is 1.92 and 1.72, so it has no Abbe number.", "Sunlight (AM1.5G) offers 10.8 mA/cm² above the band gap of 2.19 eV, of which a film 500 nm thick on a mirror, with no reflection at its front, absorbs 5.5 by direct transitions. With only the radiative loss of a perfect absorber with that gap, a film's efficiency would be 9.5%.", "The remaining notes are on the crystal's structure and ground state.", "In our tests on crystals of molecules, so narrow a gap in r²SCAN+rVV10 was typically 25 to 40% narrower than HSE06's."]}, "run_times": {"this_property": ["HSE06 single point with band energies (78 atoms, 12 k-points, bands at 7 k-points): 63 s on 32 vCPUs (Intel Xeon).", "r²SCAN+rVV10 single point with independent-particle optics (78 atoms, 24 k-points, 12-point k-mesh for the optics, 332 bands, k·p interpolation between the k-points): 93 s on 16 vCPUs (Intel Xeon).", "r²SCAN+rVV10 single point with independent-particle optics (78 atoms, 24 k-points, 1 k-point for the optics, 104 empty bands): 82 s on 16 vCPUs (Intel Xeon).", "Together these used 80 vCPU-minutes."]}}